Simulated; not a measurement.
{"formula": "Cs2SrV4O12", "space_group": "P4/mmm", "property": "dielectric response", "method": {"name": "r²SCAN perturbation theory, at 0 K", "program": "dft", "known_error": "In our tests against measurements, in r²SCAN, electronic permittivities under 5, in transition metals' compounds, were typically 10% off (4 crystals), and static ones under 20 were 4% off (85, mostly measured at room temperature)."}, "notes": ["The indices and the reflectance, at normal incidence, hold well below the gap and above the vibrations, and the polarisability is by Clausius and Mossotti's relation. A single permittivity is a mean over directions, and the single index and the reflectance follow from the mean electronic permittivity. The principal indices are listed lowest first, and the birefringence is their spread.", "Tensors have x along a and y in the plane of a and b, and a Born tensor is that of the atom at its site's listed position, with a row for each direction of the field. An element's sites are numbered in the structure's order.", "The listed frequencies are harmonic, at Γ and transverse, with each degenerate set given once. Stability away from Γ wasn't calculated.", "The remaining notes are on the crystal's structure and ground state.", "In a chromate or an alkali metal's vanadate, the gap in r²SCAN can be too wide, as four were by 15 to 23% in our tests."], "structure": {"cell": {"a": 7.922, "c": 5.612}, "sites": [["Cs", "2e", 0, 0.5, 0.5], ["Sr", "1b", 0, 0, 0.5], ["V", "4j", 0.2773, 0.2773, 0], ["O", "4n", 0.2371, 0.5, 0], ["O", "8r", 0.1938, 0.1938, 0.2402]], "relaxed_in": "r²SCAN", "starting_structure": "a measured one from the Crystallography Open Database"}, "values": {"static_permittivity": 7.53, "electronic_permittivity": 3.1, "ionic_permittivity": 4.43, "refractive_index": 1.76, "principal_refractive_indices": [1.738, 1.77, 1.77], "birefringence": 0.032, "reflectance_below_the_gap": 0.076, "electronic_polarisability_Å3_per_formula_unit": 34.6, "static_permittivity_tensor": [[7.51, 0, 0], [0, 7.51, 0], [0, 0, 7.57]], "electronic_permittivity_tensor": [[3.13, 0, 0], [0, 3.13, 0], [0, 0, 3.02]], "born_charges_e": [{"site": "Cs", "mean": 1.35, "tensor": [[1.47, 0, 0], [0, 0.98, 0], [0, 0, 1.6]]}, {"site": "Sr", "mean": 3.51, "tensor": [[3.51, 0, 0], [0, 3.51, 0], [0, 0, 3.5]]}, {"site": "V", "mean": 3.68, "tensor": [[3.9, -0.14, 0], [-0.14, 3.9, 0], [0, 0, 3.23]]}, {"site": "O1", "mean": -2.01, "tensor": [[-0.83, 0, 0], [0, -4.69, 0], [0, 0, -0.52]]}, {"site": "O2", "mean": -1.61, "tensor": [[-1.32, -0.26, 0.92], [-0.26, -1.32, 0.92], [0.75, 0.75, -2.19]]}], "infrared_active_frequencies_cm-1": [57, 69, 83, 111, 125, 141, 212, 250, 356, 366, 488, 846, 938, 976], "permittivity_that_each_adds": [0.15, 0.03, 0.53, 0.85, 0.44, 1.24, 0.14, 0.02, 0.0, 0.09, 0.12, 0.6, 0.19, 0.0], "other_optical_frequencies_cm-1": [31, 61, 62, 69, 84, 116, 120, 124, 208, 232, 244, 258, 282, 312, 325, 332, 341, 366, 443, 574, 705, 866, 901, 923, 963, 1003], "highest_polar_longitudinal_frequency_cm-1": 1025}, "ground_state": {"method": "r²SCAN", "program": "dft", "energy_above_hull_meV_per_atom": 0, "magnetic_order": "none"}, "notes_on_the_results": {"notes": ["Of the 4.43 that the ions add to the mean permittivity, 1.24 comes from the vibration at 141 cm⁻¹ (kinetic energy 79% Sr and 10% O), 0.85 from that at 111 cm⁻¹ (73% O and 13% Sr) and 0.60 from that at 846 cm⁻¹ (78% O and 22% V). The lowest vibration that adds 0.1 or more is at 57 cm⁻¹ (90% Cs), and adds 0.15. The polar vibrations' mean frequency, weighted by what each adds and taken over inverse squares, is 122 cm⁻¹.", "The lowest optical vibration's kinetic energy is 80% O and 20% V, and the highest one's 80% O and 20% V.", "The structure's symmetry forbids piezoelectricity."]}, "run_times": {"this_property": ["r²SCAN DFPT Γ-point phonons, permittivity and Born charges with their ground state (19 atoms, 24 k-points, further k-points of its own for the field's response): 23 s on 16 vCPUs (AMD EPYC)."]}}